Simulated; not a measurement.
{"formula": "Ni3Si", "space_group": "Pm-3m", "property": "vacancy", "of": {"defect": "Ni vacancy", "charge": 0}, "method": {"name": "r²SCAN supercell, relaxed in a fixed cell", "program": "dft", "known_error": "In 25 pure metals the vacancy's energy was 0.3 eV from the measured one on average and up to 1.1 eV off; no alloy or metallic compound was checked, and of magnetic compounds only two oxides, whose O vacancies were 0.3 and 0.9 eV too high."}, "notes": ["It is in a supercell of 64 atoms that repeats every 9.8 Å.", "In the compound the chemical potential of Ni is at most its element's, and wherever it is lower, the vacancy costs less by as much."], "caution": "The crystal's structure or ground state is in some doubt; see the notes after the results.", "values": {"formation_energy_with_its_atom_put_in_its_element_eV": 1.55, "the_same_with_no_atom_moved_eV": 1.67, "element_as": "ferromagnetic fcc Ni (space group Fm-3m)", "change_of_net_moment_muB": 0.0}, "structure": {"cell": {"a": 3.464}, "sites": [["Ni", "3c", 0, 0.5, 0.5], ["Si", "1a", 0, 0, 0]], "relaxed_in": "r²SCAN", "starting_structure": "a calculated one from the Materials Project"}, "ground_state": {"method": "r²SCAN", "program": "dft", "energy_above_hull_meV_per_atom": 0, "magnetic_order": "none"}, "notes_on_the_results": {"notes": ["Relaxing moves the nearest atoms: 8 Ni by 0.06 Å inwards on average; 4 Si by under 0.01 Å on average.", "A learned potential (PET-OMat) gave DFT its first guess, and found no other low minimum by pushing the atoms around this vacancy.", "The remaining notes are on the crystal's structure and ground state.", "Learned potentials relaxed some other structures of this formula and put them higher, and DFT didn't calculate them, so one may still be lower."]}, "run_times": {"this_property": ["The learned potential PET-OMat, relaxations of a supercell with a vacancy (63 atoms, 1 defect position): 25 s on 16 vCPUs (Intel Xeon).", "r²SCAN relaxation in a fixed cell, 2 runs (3×3×3 k-mesh, 4 steps): 2.3 min (63 atoms) and 2.8 min (64 atoms) on 16 vCPUs.", "r²SCAN single point, 4 runs (63 atoms): from 30 s (3×3×3 k-mesh) to 6.5 min (3×3×3 k-mesh, spin-polarised) on 16 vCPUs, summing to 15 min.", "r²SCAN single point, 2 runs (4 atoms): 2 s (432 k-points) and 6 s (3,456 k-points) on 4 vCPUs (AMD EPYC).", "Together these used 5.6 vCPU-hours.", "Its runs, timed or not, include those on the perfect crystal, but not any shared ones behind its element's energy."]}}